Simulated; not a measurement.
{"what": "The passage of one Ru atom through monolayer 1H-MoS₂ with a vacancy of one Mo and all its six S neighbours.", "series": ["Metals through monolayer 1H-MoS₂ with a vacancy of one Mo and all its six S neighbours (the metal changes)", "Ru through openings in monolayer 1H-MoS₂ (the opening changes)"], "method": "Plane-wave PAW DFT in our DFT code, with a smooth cutoff about 450 eV, Gaussian smearing of 0.01 eV, a dipole correction and a search for lower electronic states at each minimum and top. Structures, and every value that names no other method, are from r²SCAN+rVV10 on Γ alone, at its own lattice constant. The values of HSE06+rVV10, rev-vdW-DF2, RPBE are single points at those structures, and not their own minima or saddles. HSE06's rVV10 has our DFT code's own fitted damping. RPBE has no dispersion. Each value under energies includes the change that r²SCAN+rVV10 gave on a Γ-centred 3×3 k-mesh. The periodic cell is neutral, with one guest, and the sheet free-standing, with no substrate, metal film or field. Energies are static, with no zero-point or thermal terms, and with collinear spin and no spin–orbit coupling.", "search": "The learned potential PET-MAD-S 1.6 proposed the structures: it dropped the atom on up to ten spots of each face (or of one, where they're alike) and put it at 16 random places in the sheet, all within 3.8 Å of the defect's middle, and relaxed 1 way through, of which 1 had its minima relaxed in DFT. The minima and tops given here were then relaxed in r²SCAN+rVV10, with every atom free and the cell fixed, the tops by a climbing elastic band. The atom was also dropped into the widest channel in r²SCAN+rVV10 itself. The path is the lowest over all those hops, which may be joined through copies by symmetry. Hops that looked far lower than the highest weren't climbed. No path was tried on which the atom stays behind in place of one of the sheet's, so a lower route may exist. The landings and the path were chosen on the coarser k-mesh. In choosing the deepest minimum, two more within 0.15 eV of the lowest were also compared on the finer one.", "lab_check": "The barriers are unchecked, as we found no measured one for a metal's passage through a known opening. Against related measurements, mostly on supported sheets or bulk crystals, r²SCAN+rVV10 missed two of our marks. Taking a top under the free atom's energy plus 0.3 eV as passable, it gave 4 of 5 reported outcomes (3 of them inferred with DFT's help), but not the only one that was blocked, Au at bilayer silica. For K on graphene it gave a binding 46% (0.46 eV) stronger, and a height just over 7% lower, than those on graphite, against marks of 25% and 7%. It met our marks on 6 bond lengths in graphene's holes (1.2% off on average; 4 are EXAFS fits of N-doped carbon powders) and on adatoms' sites and magnetism (5 of 6 right, but not Co's site).", "known_errors": "The search can miss a lower path or minimum. A second one, with other random starts and twice the effort, moved 5 of 58 random cases' barriers by over 0.1 eV: one down by 0.4 eV (53%), and four up by 8 to 14%. Another learned potential led DFT to a barrier over 0.1 eV lower in 2 of 27 (by 4 to 5%), and to such a deeper minimum in 1 of 28 (by 7% of its binding). Cells about twice as large moved 10 barriers by 0.05 eV on average (1.5% of their mean, but 45% of the smallest), and their binding energies by up to 7%, though the cases that depend most on the k-mesh weren't among them. In 4 cases VASP, on the same structures, differed by up to 0.02 eV in the barrier (at most 8%) and up to 0.13 eV in the binding energy (29% of that one).", "definitions": "A minimum counts if the guest has pulled none of the sheet's atoms from its place and lies within 4.6 Å of the defect's axis, or else only where no other was found. A landing is the lowest such one that an atom dropped from that side relaxed into, which can lie within the sheet, or at which the proposed paths stopped at over 2.1 Å from the middle on that side, if the way from there has the same top. A barrier is the path's top over that landing, so it leaves out the energy to get away again afterwards. The binding energy is the free atom's and the empty sheet's, less that of the deepest minimum that counts, which needn't lie on the path. A height is over the sheet's middle plane, as that lies about the atom. The solid metal is hcp Ru.", "empty_sheet": {"cell": "Mo26S48", "unstrained_lattice_constant_A": 3.172, "faces_are_alike": true, "widest_straight_channel_radius_to_the_nuclei_A": 3.09, "cell_moment_muB": {"r²SCAN+rVV10": 6.0, "HSE06+rVV10": 6.0, "rev-vdW-DF2": 6.0, "RPBE": 6.0}, "highest_filled_and_lowest_empty_level_from_the_upper_vacuum_eV": {"r²SCAN+rVV10": [-5.71, -5.42], "HSE06+rVV10": [-6.04, -5.33]}, "about": "This is the lowest form that was found from starts near the plain cut. One whose atoms have hopped to other sites could be lower.", "largest_move_as_the_opening_relaxed_A": 0.31}, "free_atom_moment_muB": {"r²SCAN+rVV10": 4.0, "HSE06+rVV10": 4.0, "rev-vdW-DF2": 4.0, "RPBE": 4.0}, "outcome": "From above the atom relaxes as far as it does from below, so no barrier was found on the way in. What holds it back is the depth of its minimum. In r²SCAN+rVV10 the opening holds the atom 3.4 eV more tightly than the perfect sheet does, not counting the sheet's own gain, so getting away costs more than passing.", "energies": {"barrier_from_above_eV": {"r²SCAN+rVV10": 0.0}, "deepest_minimum_over_the_solid_metal_eV": {"r²SCAN+rVV10": -0.22}, "deepest_minimum_over_an_adatom_on_the_perfect_sheet_eV": {"r²SCAN+rVV10": -4.04, "HSE06+rVV10": -3.59, "rev-vdW-DF2": -4.43, "RPBE": -4.33}}, "landing_from_above": {"height_A": -0.0, "nearest_neighbours_A": {"Mo": [2.84, 2.84, 2.97, 2.97, 3.02, 3.02]}, "guest_hirshfeld_moment_muB": 2.02, "guest_bader_charge_e": -0.28, "largest_move_of_a_sheet_atom_A": 0.25, "cell_moment_muB": {"r²SCAN+rVV10": 2.0, "HSE06+rVV10": 2.0, "rev-vdW-DF2": 2.0, "RPBE": 2.0}, "highest_filled_and_lowest_empty_level_from_the_upper_vacuum_eV": {"r²SCAN+rVV10": [-5.82, -5.54], "HSE06+rVV10": [-6.04, -5.52]}}, "deepest_minimum": {"height_A": 0.29, "nearest_neighbours_A": {"S": [2.26], "Mo": [2.62, 2.62, 3.05, 3.05]}, "guest_hirshfeld_moment_muB": 1.04, "guest_bader_charge_e": -0.12, "sheet_bonds_opened": ["Mo–S from 2.51 to 3.72 Å"], "largest_move_of_a_sheet_atom_A": 1.18, "cell_moment_muB": {"r²SCAN+rVV10": 0.0, "HSE06+rVV10": 0.0, "rev-vdW-DF2": 0.0, "RPBE": 0.0}, "highest_filled_and_lowest_empty_level_from_the_upper_vacuum_eV": {"r²SCAN+rVV10": [-5.73, -5.35], "HSE06+rVV10": [-5.97, -5.32]}}, "structures": {"about": "Cartesian positions in Å, from r²SCAN+rVV10, of the guest and of 24 of the sheet's atoms about its way.", "cell": [[14.276, 8.242, 0.0], [-14.276, 8.242, 0.0], [0.0, 0.0, 17.0]], "empty": ["Mo 3.09 -0.19 0.00", "S 4.68 -0.92 1.57", "S 4.68 -0.92 -1.57", "S -2.93 1.67 1.52", "S -2.93 1.67 -1.52", "Mo -1.41 2.75 0.00", "S -1.55 4.52 1.56", "S -1.55 4.52 -1.56", "Mo 1.41 2.75 0.00", "S 2.93 1.67 1.52", "S 2.93 1.67 -1.52", "S 1.55 4.52 1.56", "S 1.55 4.52 -1.56", "Mo -1.73 -2.60 0.00", "S 0.00 -3.36 1.51", "S 0.00 -3.36 -1.51", "Mo 1.73 -2.60 0.00", "S 3.16 -3.60 1.57", "S 3.16 -3.60 -1.57", "S -3.16 -3.60 1.57", "S -3.16 -3.60 -1.57", "S -4.68 -0.92 1.57", "S -4.68 -0.92 -1.56", "Mo -3.09 -0.19 0.00"], "landing_from_above": ["Ru -0.10 0.06 0.00", "Mo 2.93 -0.04 0.00", "S 4.60 -0.87 1.53", "S 4.60 -0.87 -1.53", "S -2.96 1.71 1.54", "S -2.96 1.71 -1.54", "Mo -1.39 2.58 0.00", "S -1.53 4.43 1.54", "S -1.53 4.43 -1.54", "Mo 1.42 2.61 0.00", "S 2.97 1.73 1.56", "S 2.97 1.73 -1.55", "S 1.55 4.44 1.54", "S 1.55 4.44 -1.54", "Mo -1.55 -2.53 0.00", "S -0.01 -3.43 1.55", "S -0.01 -3.43 -1.55", "Mo 1.50 -2.51 0.00", "S 3.05 -3.54 1.53", "S 3.05 -3.54 -1.53", "S -3.07 -3.56 1.54", "S -3.07 -3.56 -1.54", "S -4.60 -0.89 1.54", "S -4.60 -0.89 -1.54", "Mo -2.93 -0.09 0.00"], "deepest_minimum": ["Ru -0.39 0.23 0.34", "Mo 2.93 -0.05 0.01", "S 4.58 -0.86 1.54", "S 4.59 -0.87 -1.53", "S -1.92 1.11 1.75", "S -2.96 1.71 -1.39", "Mo -1.27 2.67 0.02", "S -1.54 4.44 1.55", "S -1.53 4.46 -1.58", "Mo 1.41 2.67 -0.02", "S 2.92 1.73 1.55", "S 2.95 1.73 -1.56", "S 1.55 4.47 1.53", "S 1.55 4.48 -1.56", "Mo -1.61 -2.55 -0.02", "S -0.04 -3.39 1.55", "S -0.02 -3.42 -1.56", "Mo 1.51 -2.51 0.01", "S 3.04 -3.54 1.54", "S 3.05 -3.54 -1.53", "S -3.10 -3.58 1.53", "S -3.11 -3.59 -1.56", "S -4.62 -0.89 1.55", "S -4.63 -0.91 -1.58", "Mo -2.95 -0.23 0.02"]}, "run_times": ["relaxation with r²SCAN+rVV10 in our DFT code (3 atoms): 6 s on 8 vCPUs (AMD EPYC).", "starting structures, relaxed by the learned potential PET-MAD-S 1.6 (74 atoms): 49 s on 4 vCPUs (AMD EPYC).", "r²SCAN+rVV10 relaxations in our DFT code, with searches for lower electronic states, 25 runs (74 to 75 atoms): 187 to 1,547 s each on 16 vCPUs (AMD EPYC).", "a search for resting places and paths, by the learned potential PET-MAD-S 1.6 (75 atoms): 232 s on 8 vCPUs (Intel Xeon).", "single points in our DFT code, with searches for lower electronic states, by r²SCAN+rVV10, rev-vdW-DF2, RPBE, 6 runs (1 to 75 atoms): 30 to 2,231 s each on 16 vCPUs (AMD EPYC, Intel Xeon, Intel Xeon 6975P-C).", "HSE06+rVV10 single point in our DFT code, started from r²SCAN+rVV10's, with searches for lower electronic states, 4 runs (1 to 75 atoms): 26 to 161 s each on one H200.", "r²SCAN+rVV10 relaxation of the solid metal in our DFT code (2 atoms): 10 s on 8 vCPUs (AMD EPYC)."]}